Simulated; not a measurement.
{"formula": "BiZn2VO6", "space_group": "P-1", "property": "band gap under pressure", "method": {"name": "r²SCAN, from cells of slightly less and more volume with the shape and atoms relaxed, at 0 K", "program": "dft", "known_error": "In our tests of r²SCAN on nine mostly stiff crystals without moments, the gap's dE/d ln V was on average 1.0 eV from the measured one and its dE/dP 7 meV per GPa, though a soft crystal's error per GPa can be many times that."}, "notes": ["The slopes leave out spin–orbit coupling, which can change them."], "structure": {"cell": {"a": 5.725, "b": 6.863, "c": 6.897, "alpha": 80.32, "beta": 79.11, "gamma": 80.56}, "sites": [["Bi", "2i", 0.2157, 0.2963, 0.2147], ["Zn", "2i", 0.2762, 0.9082, 0.5885], ["Zn", "2i", 0.2792, 0.3876, 0.6719], ["V", "2i", 0.2284, 0.8052, 0.1148], ["O", "2i", 0.009, 0.3131, 0.8941], ["O", "2i", 0.135, 0.6605, 0.6209], ["O", "2i", 0.1393, 0.9848, 0.279], ["O", "2i", 0.3373, 0.9058, 0.8823], ["O", "2i", 0.3581, 0.1904, 0.494], ["O", "2i", 0.4448, 0.6222, 0.1944]], "relaxed_in": "r²SCAN", "starting_structure": "a calculated one from the Materials Project"}, "values": {"gap_slope_with_pressure_meV_per_GPa": -41.8, "gap_slope_with_log_volume_eV": 3.37, "least_direct_gap_slope_with_log_volume_eV": 3.53, "hydrostatic_bulk_modulus_GPa": 80.7}, "ground_state": {"method": "r²SCAN", "program": "dft", "energy_above_hull_meV_per_atom": 3, "band_gap_eV": 3.02, "band_gap_with_spin_orbit_eV": 2.99, "magnetic_order": "none"}, "notes_on_the_results": {"notes": ["With 2% less and more volume (steps of 0.02 in ln V), and the shape and atoms relaxed, the pressure changes by +1.72 and −1.51 GPa, which is a bulk modulus of 80.7 GPa. Each 1% of volume changes a by 0.42%, b by 0.19% and c by 0.37%, and the angles too.", "The r²SCAN gap changes by −69 meV when squeezed and by +66 meV when stretched, so dE/d ln V is 3.37 eV and dE/dP is −41.8 meV per GPa.", "The least direct gap changes by −72 meV when squeezed and by +69 meV when stretched, so its dE/d ln V is 3.53 eV and its dE/dP is −43.7 meV per GPa.", "The remaining notes are on the crystal's structure and ground state.", "Without spin–orbit coupling, a wide gap in r²SCAN of an oxide of Bi is typically within about 10% of the measured edge of absorption."]}, "run_times": {"this_property": ["r²SCAN relaxation in a fixed cell, 9 runs (20 atoms, 168 k-points): from 30 s (4 steps) to 55 s (7 steps) on 16 vCPUs (AMD EPYC), summing to 6.1 min.", "r²SCAN single point with band energies, 3 runs (20 atoms, 36 k-points, bands at 71 k-points): 8 to 9 s each on 16 vCPUs (AMD EPYC), summing to 26 s.", "Together these used 1.7 vCPU-hours."]}}